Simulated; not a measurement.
{"formula": "NbNi15Al4", "space_group": "P4/mmm", "property": "Bader charges", "method": {"name": "r²SCAN, with Bader's analysis of the density", "program": "our DFT code", "known_error": "In our tests on over 100 crystals, our DFT code's and VASP's mean charges of an element differed by 0.01 e in the median, and by about 0.3 e at most, in perchlorates, where our DFT code's match a calculation with all the electrons."}, "notes": ["Sites are numbered by element in the order of the structure's list, and are given only where an element's atoms differ by 0.05 e or more.", "A Bader charge is not an oxidation state: in a salt it's usually smaller, and in an alloy it also counts how the atoms share the space.", "Our own script averages the atoms' charges, and gives any maximum of the density on a bond between two like atoms of a non-metal or metalloid to those atoms.", "Electrons between the atoms, as in an electride, count as an atom's unless the density has a maximum there."], "caution": "The crystal's structure or ground state is in some doubt; see the notes after the results.", "values": {"mean_charges_e": {"Nb": 1.28, "Ni": -0.62, "Al": 2.02}, "charges_of_unlike_sites_e": {"Ni1": -0.43, "Ni2": -0.7, "Ni3": -0.66, "Ni4": -0.62, "Ni5": -0.52, "Ni6": -0.72}, "mean_basin_volumes_Å3": {"Nb": 11.8, "Ni": 12.7, "Al": 5.1}}, "structure": {"cell": {"a": 3.56, "c": 17.623}, "sites": [["Nb", "1a", 0, 0, 0], ["Ni", "1c", 0.5, 0.5, 0], ["Ni", "2e", 0, 0.5, 0.5], ["Ni", "2h", 0.5, 0.5, 0.2031], ["Ni", "2h", 0.5, 0.5, 0.4007], ["Ni", "4i", 0, 0.5, 0.1037], ["Ni", "4i", 0, 0.5, 0.3024], ["Al", "2g", 0, 0, 0.205], ["Al", "2g", 0, 0, 0.4011]], "relaxed_in": "r²SCAN", "starting_structure": "a calculated one from the Alexandria database"}, "ground_state": {"method": "r²SCAN", "program": "our DFT code", "energy_above_hull_meV_per_atom": 1, "magnetic_order": "ferromagnetic", "kind_of_order_is_decided_in_this_method": false}, "notes_on_the_results": {"notes": ["The remaining notes are on the crystal's structure and ground state.", "The magnetic order is undecided, since the lowest states are too close to rank with confidence. DFT often gives a metal weak moments that the real one lacks, so this one's may not be real."]}, "run_times": {"this_property": ["Our DFT code, r²SCAN single point with Bader charges (20 atoms, 968 k-points, spin-polarised): 88 s on 16 vCPUs (AMD EPYC)."]}}